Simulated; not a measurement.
{"step": "SiH2N(CH3)2* → N(CH3)2* + SiH2*", "face": "hexagonal MoSi₂(10-11)", "about": "Part of a network of reactions for the thermal atomic layer deposition of MoSi2 on itself. The slab was cut from the crystal at rev-vdW-DF2's lattice (a = 4.612, c = 6.600 Å), and is 6.8 Å thick, with its lowest 45% of atoms held and Si outermost. In rev-vdW-DF2 it had the lowest surface energy, by only 0.7%, of 24 endings of 6 low-index faces that aren't polar, each in its smallest cell, at chemical potentials midway between those of the film's equilibria with its two neighbouring solids. In rev-vdW-DF2's tests of this slab with Cl, CO and an adatom, a finer k-mesh than the energies' moved an energy of adsorption by up to 0.02 eV (1.5%), a wider cell (where the site was the same) by 0.02 eV (1.3%), and more held layers by 0.03 eV (2.0%), where the percentages are of those energies' mean size. The solid MoSi2 of a cycle's reactions is the usual form, against which this one's static energy is +0.028 eV an atom in rev-vdW-DF2. The film is taken to be this form of the crystal, though it may grow in another, or be amorphous.", "method": "Plane-wave PAW DFT in our DFT code. rev-vdW-DF2 made the structures and vibrations, from starts that learned potentials proposed, and r²SCAN+rVV10, optB88-vdW and RPBE are single points on those structures. optB88-vdW is close kin to rev-vdW-DF2, so their agreement shows little, and RPBE has no dispersion, so it binds large fragments too weakly. A star marks what is adsorbed. Each fragment is alone in its cell on a clean face, where a film that grows is crowded and rough. Energies are electronic, with no zero-point energy unless they say so. The slab is Mo18Si42, with its lowest 27 atoms held, in a cell of 1.07 nm² by 22.5 Å, with a dipole correction. Its k-mesh is 2×2 shifted for structures and 3×3 for energies, which are extrapolated from a Gaussian smearing of 0.2 eV. Each energy had a search for lower electronic states. rev-vdW-DF2's also tested for a magnet, and the other methods have spin only where it found one. Wavenumbers are with the slab held still, so by the reduced mass the stretch of a bond to one of its atoms is too low, by up to about half where that atom is much the lighter. Reactants and products are each at their lowest found, and apart, from runs that aren't among those timed here. Atoms count as bonded within 1.22 times the sum of their covalent radii plus 0.1 Å, and hollows of different stacking aren't told apart.", "search": "The learned potential PET-MAD began 18 scans and 40 guesses with the bonds half made, and refined the lowest, which it also tried at 24 other places. Another learned potential climbed from 32 copies of the lowest tops. DFT tried 3 of the lowest paths, and a lower one may exist. Moves between sites and conformers are taken to be faster than the step. One calculator jumped between all these structures, which is the likely cause of any warning on its trajectory's energy.", "known_errors": ["Against 15 barriers of small molecules on Ru, Rh, Ir and NiAl, derived from measurements (three are those of functionals that match molecular beams, one of them RPBE), the mean absolute error was 0.41 eV (46% of the mean size) in rev-vdW-DF2, 0.50 (55%) in r²SCAN+rVV10, 0.35 (39%) in optB88-vdW and 0.16 (18%) in RPBE. On average rev-vdW-DF2 put the 7 from the gas 0.56 eV (77%) too low, the 5 splittings on the surface 0.29 eV (31%) too low and the 3 recombinations 0.28 eV (22%) too high. In rev-vdW-DF2, 29 differences between them of over 0.2 eV (0.87 on average) were 58% off, and 86% had the right sign. So rev-vdW-DF2 missed our pass mark (0.2 eV and 25%, with differences under 50% off and 85% right in sign). RPBE met it. Trends between faces are barely tested. No measured case had a halogen, a precursor or a large ligand, or was on Mo or a silicide.", "A random 162 steps were searched again on PET-MAD alone, about three times as hard and from another seed. In rev-vdW-DF2 its top was over 0.1 eV lower (about 14% of a typical barrier) in 24, and that much higher in 11. Only 10 of the lower ones were converged saddles that lead to the products, and those were at most 0.5 eV lower.", "As a test of the program alone, VASP made r²SCAN+rVV10 single points on the same structures for 1099 steps of smaller fragments without spin. Its barriers differed from our DFT code's by a mean 0.004 eV (0.6% of their mean size), and by at most 0.03."], "outcome": "The top is a saddle that was converged on DFT's forces, with a negative curvature along its mode. DFT relaxations from its two sides gave the structures before and after it. Those could stop at 0.05 eV/Å, so either may be a shelf and no true minimum.", "top_above_the_reactants_eV": {"rev-vdW-DF2": 0.37, "r²SCAN+rVV10": 0.47, "optB88-vdW": 0.36, "RPBE": 0.39, "range": "0.11 eV, 28% of their mean size (0.11 eV without RPBE)"}, "reaction_energy_eV": {"rev-vdW-DF2": -0.05, "r²SCAN+rVV10": -0.05, "optB88-vdW": 0.0, "RPBE": -0.15, "range": "0.15 eV, of values near zero (0.05 eV without RPBE)", "signs": "too near zero to tell"}, "rates": {"about": "By transition-state theory, at kT/h over the highest in free energy of the top and the two sides, with no tunnelling, diffusion or count of equivalent paths. Where two fragments meet, a constant is per site, and is to be multiplied by both coverages. The adsorbate's atoms vibrate harmonically on a rigid slab, with imaginary modes and those under 50 cm⁻¹ raised to that, which understates the entropy of what is loosely bound.", "°C": [200, 300, 400], "forward": {"rev-vdW-DF2_zero_point_change_to_the_top_eV": -0.08, "rev-vdW-DF2_prefactor_over_the_top_at_300_°C_per_s": "4.3e+12", "log10_rate_constant_per_s": {"rev-vdW-DF2": [9.5, 10.1, 10.5], "r²SCAN+rVV10": [8.4, 9.2, 9.7], "optB88-vdW": [9.6, 10.2, 10.6], "RPBE": [9.3, 9.9, 10.4], "range": [1.2, 1.0, 0.9], "range_without_RPBE": [1.2, 1.0, 0.9]}}, "backward": {"rev-vdW-DF2_zero_point_change_to_the_top_eV": -0.02, "rev-vdW-DF2_prefactor_over_the_top_at_300_°C_per_s": "1.5e+12", "log10_rate_constant_per_s": {"rev-vdW-DF2": [7.9, 8.6, 9.1], "r²SCAN+rVV10": [6.8, 7.7, 8.4], "optB88-vdW": [8.5, 9.2, 9.6], "RPBE": [6.7, 7.6, 8.3], "range": [1.8, 1.6, 1.3], "range_without_RPBE": [1.7, 1.5, 1.2]}}}, "in_rev-vdW-DF2": {"apart": {"SiH2N(CH3)2*": "N to 1 Si; Si to 2 Mo and 2 Si; H to 1 Mo", "N(CH3)2*": "N to 2 Si", "SiH2*": "Si to 2 Mo and 2 Si; H to 1 Mo"}, "along_the_path": {"before": {"eV_against_the_top_on_the_structures_mesh": -0.22, "parting_N5–Si10_Å": 1.98, "bonded": "N to 1 Si; Si to 2 Mo and 2 Si; H to 1 Mo"}, "top": {"eV_against_the_top_on_the_structures_mesh": 0.0, "parting_N5–Si10_Å": 2.59, "bonded": "N to 1 Si; Si to 2 Mo and 2 Si; H to 1 Mo and 1 Si"}, "after": {"eV_against_the_top_on_the_structures_mesh": -0.35, "parting_N5–Si10_Å": 3.45, "bonded": "N to 1 Si; Si to 2 Mo and 2 Si; H to 1 Mo and 1 Si"}}, "at_the_top": {"bonds_to_the_slab_Å": {"N5–Si(s)": [1.83], "Si10–Si(s)": [2.41, 2.88], "Si10–Mo(s)": [2.45, 2.59], "H11–Si(s)": [1.79], "H11–Mo(s)": [1.96]}, "own_bonds_Å": {"C1–N5": 1.47, "N5–C6": 1.47, "Si10–H12": 1.49}, "bader_charge_e": -0.88, "bader_charges_e": {"C1": 0.3, "N5": -1.37, "C6": 0.3, "Si10": 0.89}, "work_function_eV": {"clean": 5.07, "with_it": 4.4}, "d_band_centre_of_the_bonded_atoms_when_clean_eV": -0.19, "largest_move_of_a_slab_atom_Å": 0.47, "wavenumbers_cm-1": "65i 123 137 173 202 235 271 298 306 330 382 501 521 564 686 767 902 1017 1065 1074 1098 1114 1202 1380 1407 1413 1426 1432 1446 2138 2883 2886 2944 2949 2999 3017", "structure_Å": "C1 0.00 0.00 2.28; H2 0.14 0.66 3.15; H3 -0.90 0.31 1.73; H4 -0.16 -1.03 2.64; N5 1.20 0.07 1.42; C6 2.32 -0.45 2.20; H7 2.43 0.15 3.12; H8 3.27 -0.41 1.65; H9 2.15 -1.51 2.50; Si10 2.64 2.01 0.50; H11 0.87 2.93 0.40; H12 2.86 2.17 1.97; Si(s) 0.99 -0.32 -0.36; Mo(s) 3.11 0.91 -1.64; Mo(s) 1.72 3.78 -1.15; Si(s) 4.33 3.49 -0.38; Si(s) 5.22 0.81 0.05; Si(s) -0.79 2.38 0.02"}}, "notes": ["Past the top further bonds part, to give N(CH3)2* + SiH* + H*, so the path doesn't end at the equation's products, and any backward rate follows only from detailed balance."], "doubts": ["Some of these results are doubtful; see the notes after them."], "notes_on_the_results": {"doubts": ["SiH2N(CH3)2* moves an atom of the slab by 0.89 Å, so it doesn't simply lie on the face as that was cut."]}, "run_times": ["a search for a fragment's poses with the learned potential PET-MAD (72 atoms): 408 s on 16 vCPUs (Intel Xeon).", "a search for a step's saddles with the learned potential PET-MAD (72 atoms): 418 s on 16 vCPUs (AMD EPYC).", "rev-vdW-DF2 search for a saddle and its ends in our DFT code, with the learned potential PET-MAD choosing the steps, 2 runs (72 atoms): 373 to 601 s each on 16 vCPUs (AMD EPYC, Intel Xeon).", "rev-vdW-DF2 relaxation of a slab in our DFT code (60 atoms): 35 s on 16 vCPUs (Intel Xeon).", "rev-vdW-DF2 single point on a slab in our DFT code, with a search for lower electronic states, 3 runs (60 to 72 atoms): 17 to 202 s each on 16 vCPUs (AMD EPYC).", "r²SCAN+rVV10 single point on a slab in our DFT code, with a search for lower electronic states, 2 runs (60 to 72 atoms): 61 to 73 s each on 16 vCPUs (AMD EPYC).", "optB88-vdW single point on a slab in our DFT code, with a search for lower electronic states, 2 runs (60 to 72 atoms): 24 to 101 s each on 16 vCPUs (AMD EPYC, Intel Xeon).", "RPBE single point on a slab in our DFT code, with a search for lower electronic states, 2 runs (60 to 72 atoms): 34 to 53 s each on 16 vCPUs (AMD EPYC, Intel Xeon).", "searches for saddles and their ends with a learned potential, and not DFT (72 atoms): 34 s on one shared H100.", "rev-vdW-DF2 force constants of an adsorbate by finite differences in our DFT code, 2 runs (72 atoms): 266 to 500 s each on 16 vCPUs (AMD EPYC)."]}